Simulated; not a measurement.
{"formula": "CsZnIn2Cl5", "space_group": "I4/mcm", "property": "relaxed structure and formation energy", "method": {"name": "r²SCAN+rVV10", "program": "dft"}, "notes": ["A learned potential took the relaxation's first steps, and DFT finished it. No distortion of lower symmetry was looked for, except any that an order of spins or orbitals brings, so the crystal may be unstable against one.", "The hull is built from a list of measured and predicted phases of these elements, in the same method. Most of those were relaxed by a learned potential and then loosely by DFT, which in a few left the potential's cell as it was.", "A label such as Cl1 counts that element's sites, in the structure's order.", "The formation energy is relative to bcc Cs, hcp Zn, fcc In and Cl₂ molecules.", "Our list of phases has no other structure of this formula, so none was compared.", "The gap of a halide in r²SCAN+rVV10 is typically 25 to 35% too narrow, by our tests."], "structure": {"cell": {"a": 8.456, "c": 14.399}, "sites": [["Cs", "4a", 0, 0, 0.25], ["Zn", "4b", 0, 0.5, 0.25], ["In", "8h", 0.1654, 0.6654, 0], ["Cl", "4c", 0, 0, 0], ["Cl", "16l", 0.1488, 0.6488, 0.3477]], "relaxed_in": "r²SCAN+rVV10", "before_relaxation": {"source": "a calculated one from the Alexandria database", "space_group": "I4/mcm", "cell": {"a": 8.738, "c": 14.725}, "sites": [["Cs", "4a", 0, 0, 0.25], ["Zn", "4b", 0, 0.5, 0.25], ["In", "8h", 0.1734, 0.6734, 0], ["Cl", "4c", 0, 0, 0], ["Cl", "16l", 0.1446, 0.6446, 0.3477]]}}, "values": {"formation_energy_eV_per_atom": -1.477, "energy_above_hull_meV_per_atom": 9, "cohesive_energy_eV_per_atom": 3.07, "band_gap_eV": 2.86, "gap_is_direct": true, "least_direct_gap_eV": 2.86, "density_g_per_cm3": 3.9, "volume_Å3_per_atom": 28.6, "magnetic_order": "none", "dimensions_of_bonding": 3, "is_polar": false, "nearest_neighbours_Å": {"Zn–Cl": 2.27, "In–Cl": 3.12, "Cs–Cl": 3.52}, "neighbours": {"Cs": "10 Cl (8 at 3.52 and 2 at 3.60 Å)", "Zn": "4 Cl at 2.27 Å [ZnCl₄ tetrahedron, angles 103 to 113°]", "In": "8 Cl (2 at 3.12, 2 at 3.16 and 4 at 3.45 Å)", "Cl1": "4 In at 3.16 Å and 2 Cs at 3.60 Å", "Cl2": "1 Zn at 2.27 Å, 3 In (1 at 3.12 and 2 at 3.45 Å) and 2 Cs at 3.52 Å"}, "shortest_distances_of_other_pairs_Å": {"In–In": 3.95}, "lowest_mixture_of_other_formulas": [{"formula": "CsZnCl3", "space_group": "Pnma", "share_of_atoms": 0.556, "formation_energy_eV_per_atom": -1.867, "structure_is_from": "our own calculations"}, {"formula": "In7Cl9", "space_group": "Pa-3", "share_of_atoms": 0.395, "formation_energy_eV_per_atom": -1.137, "structure_is_from": "the Materials Project"}, {"formula": "In", "share_of_atoms": 0.049}], "energy_above_that_mixture_meV_per_atom": 9}, "notes_on_the_results": {"notes": ["Through its 4 Cl, Zn shares edges with 4 In, and corners with 4 In. Through its 8 Cl, In shares faces with 5 In, edges with 2 Zn, and corners with 2 Zn and 2 In. That count leaves out Cs.", "No moments survive from a start with parallel spins.", "The band gap is direct, at the zone-boundary point k = (0, 0, 1). Here k is in the reciprocal axes of the conventional cell."], "on_the_method": {"known_error": "On compounds with a large volume per atom in our tests, it missed measured formation enthalpies by 0.06 eV per atom and volumes by 1.7% on average. Its competing phases and elements may have used any of our builds. Put on one zero, their energies agreed within 0.13 meV per atom in nine of ten, but about one magnetic run in fifty ended in another state."}}, "run_times": {"relaxation_and_ground_state": ["The learned potential PET-MAD, first guess at the structure, which DFT may not use (18 atoms): 10 s on 4 vCPUs (AMD EPYC).", "r²SCAN+rVV10 single point (18 atoms, 16 k-points, spin-polarised): 25 s on 4 vCPUs (Intel Xeon).", "r²SCAN+rVV10 relaxation (18 atoms, 16 k-points, 7 steps): 34 s on 4 vCPUs (Intel Xeon).", "r²SCAN+rVV10 relaxation (18 atoms, 75 k-points, 2 steps): 9 s on 16 vCPUs (Intel Xeon).", "r²SCAN+rVV10 single point with band energies (18 atoms, 16 k-points, bands at 38 k-points): 12 s on 16 vCPUs (Intel Xeon).", "r²SCAN+rVV10 single point with band energies (18 atoms, 16 k-points, bands at 11 k-points): 17 s on 4 vCPUs (Intel Xeon).", "Together these used 11 vCPU-minutes."]}}